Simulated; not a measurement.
{"formula": "RhIrTe4", "space_group": "P2/m", "property": "one free layer's structure and bands, and the energy to peel it off the crystal", "method": {"name": "r²SCAN+rVV10", "program": "dft", "known_error": "In our tests its exfoliation energies lay within the wide scatter of measurements for three crystals and 35% under the one measurement for a fourth, and of gapless layers only graphene has been compared, whose work function it put 0.3 eV too low."}, "notes": ["Energies are for each Å² that the layer has in the crystal.", "The layer's values leave out spin–orbit coupling.", "The shortest contact between the crystal's layers is Te–Te.", "The layer was relaxed with about 14 Å of vacuum between its images, keeping its symmetry, and wasn't tested for distortions or unstable vibrations. Its cell is converged to about 0.3% by its stress, with any steps made between relaxations in fixed cells.", "The space group and the ground state are the bulk crystal's, as are the sizes of the errors in the later notes, though their warnings about the method hold for the layer too."], "values": {"exfoliation_energy_meV_per_Å2": 45.9, "exfoliation_energy_meV_per_atom": 205, "layer_band_gap_eV": 0.0, "layer_states_at_fermi_level_per_eV_per_atom": 0.65, "layer_work_function_eV": 5.16, "layer_magnetic_order": "none", "layer_thickness_between_outermost_nuclei_Å": 3.0, "layer_strain_when_freed_percent": {"least": -4.0, "greatest": -3.5}, "layer_spacing_in_the_crystal_Å": 5.42, "shortest_contact_between_layers_Å": 3.49}, "structure": {"free_layer": {"layer_group_in_its_standard_setting": "p2/m11", "cell": {"a": 3.793, "b": 6.537, "gamma": 90.0}, "columns": ["element", "x", "y", "height_Å"], "atoms": [["Rh", 0.0, 0.0, 0.0], ["Ir", 0.5, 0.5, 0.0], ["Te", 0.0, 0.3338, -1.501], ["Te", 0.5, 0.8347, -1.5], ["Te", 0.5, 0.1653, 1.5], ["Te", 0.0, 0.6662, 1.501]], "relaxed_in": "r²SCAN+rVV10"}, "bulk_crystal": {"cell": {"a": 5.42, "b": 3.93, "c": 6.813, "beta": 90.21}, "sites": [["Rh", "1a", 0, 0, 0], ["Ir", "1f", 0, 0.5, 0.5], ["Te", "2m", 0.254, 0, 0.3345], ["Te", "2n", 0.2519, 0.5, 0.8337]], "relaxed_in": "r²SCAN+rVV10", "starting_structure": "a calculated one from the Alexandria database"}}, "ground_state": {"method": "r²SCAN+rVV10", "program": "dft", "energy_above_hull_meV_per_atom": 39, "magnetic_order": "none"}, "run_times": {"this_property": ["r²SCAN+rVV10 single point, 15 runs (6 atoms): from 10 s to 28 s (both of those: 1,344 k-points) on 16 vCPUs (AMD EPYC), summing to 4.8 min.", "r²SCAN+rVV10 single point, 2 runs (6 atoms, cell with vacuum): 17 s (135 k-points) and 24 s (112 k-points) on 4 vCPUs (AMD EPYC).", "r²SCAN+rVV10 relaxation in a fixed cell, 8 runs (6 atoms, 112 k-points, cell with vacuum): from 10 s (5 steps) to 15 s (4 steps) on 16 vCPUs (AMD EPYC), summing to 1.8 min.", "r²SCAN+rVV10 single point with band energies (6 atoms, 135 k-points, bands at 161 k-points, cell with vacuum): 13 s on 16 vCPUs (AMD EPYC).", "Together these used 1.9 vCPU-hours."]}}